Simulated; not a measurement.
{"material": "amorphous Al₆₃Li₂₇B₁₀ oxide", "family": "silicate glasses and oxynitrides", "design": {"base": "Al", "second": "B", "second_percent": 10, "third": "Li", "third_percent": 27, "fourth": null, "fourth_percent": 0, "nitrogen": 0}, "nominal_atomic_percent": {"Al": 28.25, "B": 4.48, "Li": 12.11, "O": 55.16}, "method": "One cell of this glass, which learned potentials quenched from the melt and DFT then relaxed. One cell's values scatter about the glass's. Springs kept the hot anions from pairing. So fast a quench leaves more disorder than a real glass has, and the composition may really crystallise or unmix. VASP then calculated the cells in r²SCAN+rVV10 at one k-point, without spin. A cell counts as relaxed if no force is over 0.15 eV/Å. A learned potential proposes how the ions follow a strain or a field, and directions in which it slides are pinned. That can leave one cell's modulus a fifth too high. The moduli are Voigt's averages, an upper bound. Neighbours are counted within 1.32 times the cation's usual distance to its three nearest anions, and their means are over the cations. The mean bond length averages each kind of bond's median. The formation energy is from the elements' crystals and molecules, whose runs had their own cutoff and k-meshes, with no correction. The electrons' responses are plain r²SCAN's. The spectrum is of independent electrons on a finer mesh, with the empty bands raised by HSE06's shift. Tauc's line is fitted where α is 30,000 to 200,000 per cm, and no gap is given where it ends well below the cells' lowest transitions. The index is at 633 nm, from ε∞ in a finite field, with that spectrum's dispersion.", "check_against_measurements": {"summary": "Against measurements on dense films and bulk glasses of oxides and oxynitrides, this method's mean error, and its root-mean-square error in a change, were: density 1% low and 5% (45 cases); Young's modulus 18% low and 21% (29 cases); index 1% high and 3% (34 cases); dielectric constant κ 3% low and 37% (76 cases); Tauc gap 13% low and 23% (31 cases, and 1 with no value). Over amorphous materials of all sorts, they were 1% high and 2% for 50 bond lengths, and 1% high and 13% for 53 coordination numbers. No formation energy or thermal conductivity was compared.", "properties": {"density": {"bar": "met", "least_change_taken_as_resolved": "12%"}, "Young's modulus": {"bar": "missed, with an error in a change of 21% (23% among films), against a bar of 11% and 64% for predicting no change", "least_change_taken_as_resolved": "26%"}, "refractive index": {"bar": "missed, with an error in a change of 4.1% among films, against a bar of 3.5% and 19% for predicting no change", "least_change_taken_as_resolved": "7%"}, "dielectric constant κ": {"bar": "missed, with an error in a change of 37% (45% among films), against a bar of 15% and 90% for predicting no change", "least_change_taken_as_resolved": "45%"}, "Tauc gap": {"bar": "missed, with an error in a change of 23%, against a bar of 9% and 39% for predicting no change", "least_change_taken_as_resolved": "26%"}, "mean bond length": {"bar": "missed, with an error in a change of 2.7% among films, against a bar of 2% and 22% for predicting no change", "least_change_taken_as_resolved": "4%"}, "mean coordination number": {"bar": "missed, with an error in a change of 13% (15% among films), against a bar of 10% and 69% for predicting no change", "least_change_taken_as_resolved": "17%"}}}, "atoms_in_the_cell": {"Al": 28, "B": 4, "Li": 12, "O": 54}, "density_g_per_cm3": 2.738, "youngs_modulus_gpa": 118.457, "mean_coordination": 4.25, "mean_bond_length_angstrom": 1.834, "formation_energy_ev_per_atom": -2.989, "static_dielectric_constant": 7.586, "refractive_index": 1.626, "tauc_gap_ev": 5.627, "bulk_modulus_gpa": 86.051, "shear_modulus_gpa": 46.616, "electronic_dielectric_constant": 2.606, "hse06_gap_between_levels_at_gamma_ev": 5.674, "failures": [], "structure_from_the_learned_potential": {"cubic_cell_side_angstrom": 10.198, "positions_angstrom": {"Al": [[9.383, 9.774, 0.801], [8.467, 2.604, 7.696], [5.38, 7.296, 2.747], [3.742, 8.068, 0.543], [6.286, 2.314, 3.861], [5.655, 5.888, 9.844], [10.04, 5.977, 4.582], [4.044, 8.974, 6.087], [3.597, 2.629, 2.763], [8.823, 0.828, 5.243], [1.695, 0.178, 5.942], [6.612, 9.41, 4.047], [8.809, 7.054, 9.214], [6.835, 0.591, 9.121], [0.442, 4.312, 9.178], [6.002, 7.954, 8.18], [1.04, 7.492, 7.198], [0.394, 9.054, 3.633], [4.947, 6.106, 5.681], [2.338, 0.677, 0.506], [2.907, 5.369, 7.94], [3.515, 9.776, 3.282], [4.474, 1.526, 5.78], [5.646, 4.314, 1.736], [2.867, 5.063, 0.642], [6.664, 1.24, 1.386], [8.602, 7.654, 2.371], [2.576, 2.419, 7.978]], "B": [[8.932, 2.413, 2.811], [7.75, 5.159, 3.364], [7.634, 4.776, 5.877], [0.961, 3.582, 3.328]], "Li": [[5.845, 3.224, 7.027], [4.958, 2.668, 9.808], [10.141, 5.283, 1.475], [3.209, 3.838, 5.31], [2.667, 6.978, 3.03], [8.6, 9.235, 7.114], [6.557, 0.291, 6.623], [0.169, 1.046, 8.506], [4.069, 0.232, 8.931], [10.074, 2.334, 0.701], [1.458, 7.733, 9.921], [8.069, 3.926, 10.135]], "O": [[8.334, 5.812, 2.334], [7.076, 6.676, 8.828], [0.525, 6.338, 6.054], [1.93, 6.705, 8.459], [4.586, 6.458, 4.026], [5.522, 0.81, 0.029], [6.274, 4.251, 0.063], [4.903, 7.613, 9.502], [3.969, 5.103, 9.367], [3.935, 2.741, 6.936], [8.386, 3.998, 6.647], [6.988, 7.988, 3.058], [7.946, 0.367, 0.268], [4.521, 2.635, 4.267], [9.444, 5.499, 9.608], [5.552, 6.152, 1.439], [4.621, 0.121, 7.038], [1.556, 1.198, 7.3], [0.554, 0.564, 0.342], [0.568, 4.885, 3.441], [9.308, 9.522, 2.522], [6.338, 5.064, 6.075], [3.099, 0.989, 2.139], [9.075, 7.967, 0.59], [5.584, 2.534, 2.05], [4.892, 9.168, 4.479], [2.151, 3.161, 3.726], [8.212, 2.421, 1.67], [6.287, 1.778, 5.588], [7.768, 9.615, 5.31], [2.636, 6.762, 1.065], [5.135, 7.621, 6.66], [6.538, 0.602, 3.034], [6.704, 4.308, 3.275], [9.014, 1.134, 6.947], [0.237, 0.049, 4.936], [9.857, 7.446, 3.658], [2.776, 9.315, 10.051], [9.572, 2.891, 9.05], [2.055, 8.788, 3.326], [9.768, 8.073, 8.084], [3.114, 0.521, 4.951], [8.298, 5.338, 4.685], [1.745, 4.002, 8.019], [0.083, 2.688, 2.69], [1.306, 4.277, 0.517], [3.009, 1.866, 9.581], [8.384, 2.133, 4.051], [3.807, 4.146, 1.808], [3.554, 5.392, 6.359], [6.906, 2.143, 8.317], [2.222, 8.709, 6.435], [6.982, 9.376, 8.12], [4.406, 8.623, 2.078]]}}, "structure_relaxed_by_dft": {"cubic_cell_side_angstrom": 10.193, "positions_angstrom": {"Al": [[9.367, 9.762, 0.8], [8.459, 2.6, 7.697], [5.376, 7.296, 2.735], [3.735, 8.062, 0.535], [6.289, 2.317, 3.862], [5.655, 5.879, 9.832], [10.042, 5.972, 4.587], [4.04, 8.982, 6.077], [3.619, 2.621, 2.749], [8.82, 0.828, 5.236], [1.694, 0.183, 5.93], [6.611, 9.411, 4.042], [8.797, 7.047, 9.207], [6.826, 0.58, 9.123], [0.439, 4.304, 9.18], [5.996, 7.948, 8.17], [1.047, 7.5, 7.202], [0.397, 9.043, 3.629], [4.939, 6.112, 5.673], [2.334, 0.675, 0.507], [2.909, 5.369, 7.929], [3.516, 9.766, 3.277], [4.482, 1.524, 5.784], [5.641, 4.315, 1.739], [2.863, 5.058, 0.642], [6.649, 1.247, 1.383], [8.593, 7.65, 2.37], [2.568, 2.424, 7.972]], "B": [[8.926, 2.413, 2.8], [7.743, 5.155, 3.37], [7.631, 4.784, 5.885], [0.967, 3.575, 3.312]], "Li": [[5.849, 3.236, 7.035], [4.947, 2.675, 9.791], [10.13, 5.295, 1.48], [3.214, 3.823, 5.294], [2.685, 6.954, 3.057], [8.605, 9.225, 7.111], [6.569, 0.305, 6.63], [0.166, 1.027, 8.498], [4.068, 0.237, 8.927], [10.065, 2.323, 0.693], [1.441, 7.741, 9.91], [8.069, 3.933, 10.14]], "O": [[8.32, 5.805, 2.332], [7.071, 6.66, 8.809], [0.516, 6.343, 6.066], [1.95, 6.713, 8.452], [4.581, 6.463, 4.017], [5.508, 0.813, 0.03], [6.269, 4.244, 0.064], [4.906, 7.604, 9.499], [3.967, 5.097, 9.359], [3.934, 2.739, 6.941], [8.378, 4.001, 6.659], [6.981, 7.987, 3.053], [7.93, 0.364, 0.282], [4.522, 2.619, 4.268], [9.44, 5.496, 9.607], [5.551, 6.147, 1.435], [4.636, 0.123, 7.035], [1.55, 1.209, 7.283], [0.548, 0.549, 0.338], [0.564, 4.878, 3.446], [9.306, 9.51, 2.52], [6.334, 5.081, 6.074], [3.102, 0.981, 2.134], [9.045, 7.957, 0.591], [5.561, 2.534, 2.051], [4.896, 9.165, 4.468], [2.161, 3.151, 3.702], [8.19, 2.433, 1.666], [6.298, 1.79, 5.589], [7.769, 9.606, 5.305], [2.636, 6.756, 1.064], [5.122, 7.621, 6.655], [6.541, 0.61, 3.033], [6.698, 4.295, 3.285], [9.005, 1.13, 6.942], [0.237, 0.046, 4.93], [9.85, 7.434, 3.653], [2.772, 9.312, 10.041], [9.569, 2.884, 9.048], [2.061, 8.774, 3.333], [9.774, 8.073, 8.099], [3.123, 0.512, 4.954], [8.297, 5.342, 4.69], [1.741, 4.008, 8.02], [0.083, 2.686, 2.67], [1.302, 4.269, 0.524], [2.99, 1.87, 9.578], [8.391, 2.133, 4.049], [3.804, 4.153, 1.811], [3.55, 5.385, 6.346], [6.901, 2.131, 8.318], [2.221, 8.712, 6.434], [6.991, 9.36, 8.124], [4.406, 8.622, 2.065]]}}, "run_times": ["melt and quench on the learned potential PET-MAD-S 1.6 (with VASP's single points, to correct its pressure), 6 runs (98 to 103 atoms): 6,180 to 6,694 s each on 4 vCPUs (AMD EPYC).", "r²SCAN+rVV10 relaxation in VASP, 6 runs (98 to 103 atoms): 197 to 529 s each on 16 vCPUs (AMD EPYC, Intel Xeon).", "r²SCAN response to a field in VASP, 4 runs (98 to 103 atoms): 410 to 1,061 s each on 16 vCPUs (AMD EPYC, Intel Xeon).", "r²SCAN+rVV10 force constants in VASP, 4 runs (98 to 103 atoms): 444 to 762 s each on 16 vCPUs (AMD EPYC, Intel Xeon).", "r²SCAN+rVV10 elastic constants in VASP, 5 runs (98 to 103 atoms): 567 to 682 s each on 16 vCPUs (AMD EPYC).", "HSE06 levels in VASP, 4 runs (98 to 103 atoms): 50 to 125 s each on 16 vCPUs (AMD EPYC, Intel Xeon).", "r²SCAN optical spectrum in VASP, 4 runs (98 to 103 atoms): 362 to 496 s each on 16 vCPUs (AMD EPYC, Intel Xeon).", "r²SCAN+rVV10 elastic constants in VASP, with no result: 1,000 s on 16 vCPUs (AMD EPYC)."]}